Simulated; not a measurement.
{"fragment": "Br2", "formula": "Br2", "face": "Mo(110)", "about": "Part of a network of reactions for the thermal atomic layer deposition of Mo on itself. The slab was cut from the crystal at rev-vdW-DF2's lattice (a = 3.149 Å), and is 6.7 Å thick, with its lowest 50% of atoms held. In rev-vdW-DF2's tests of this slab with Cl, CO and an adatom, a finer k-mesh than the energies' moved an energy of adsorption by up to 0.03 eV (1.5%), a wider cell (where the site was the same) by 0.02 eV (0.8%), and more held layers by 0.02 eV (0.9%), where the percentages are of those energies' mean size. ", "method": "Plane-wave PAW DFT. rev-vdW-DF2 made the structures and vibrations, from starts that learned potentials proposed, and r²SCAN+rVV10, optB88-vdW and RPBE are single points on those structures. optB88-vdW is close kin to rev-vdW-DF2, so their agreement shows little, and RPBE has no dispersion, so it binds large fragments too weakly. A star marks what is adsorbed. Each fragment is alone in its cell on a clean face, where a film that grows is crowded and rough. Energies are electronic, with no zero-point energy unless they say so. The slab is Mo64, with its lowest 32 atoms held, in a cell of 1.12 nm² by 22.5 Å, with a dipole correction. Its k-mesh is 2×2 shifted for structures and 3×3 for energies, which are extrapolated from a Gaussian smearing of 0.2 eV. Each energy had a search for lower electronic states. rev-vdW-DF2's also tested for a magnet, and the other methods have spin only where it found one. Free molecules and solids were relaxed in rev-vdW-DF2 too, in cells and meshes of their own, and each method has one cutoff for them and the slab. Atoms count as bonded within 1.22 times the sum of their covalent radii plus 0.1 Å, and hollows of different stacking aren't told apart. Wavenumbers are with the slab held still, so by the reduced mass the stretch of a bond to one of its atoms is too low, by up to about half where that atom is much the lighter.", "search": "The learned potential PET-MAD relaxed 40 starts, which were made by docking it at random sites. Another learned potential relaxed 48 more starts. DFT relaxed 2 of the proposed structures.", "known_errors": ["Against 9 binding energies of H, O and small molecules on Ru, Rh and Ir, derived from measurements, the mean absolute error was 0.33 eV (29% of the mean size) in rev-vdW-DF2, 0.49 (43%) in r²SCAN+rVV10, 0.33 (29%) in optB88-vdW and 0.29 (25%) in RPBE. In rev-vdW-DF2, all of them were too strong. RPBE's error is mostly that of NH₃ and two alkanes, which it binds too weakly or not at all. In rev-vdW-DF2, 7 differences between them of over 0.2 eV (0.61 on average) were 25% off, and 100% had the right sign. So rev-vdW-DF2 missed our pass mark (0.2 eV and 25%, with differences under 50% off and 85% right in sign). Trends between faces are barely tested. No measured case had a halogen, a precursor or a large ligand, or was on Mo or a compound.", "A random 75 early fragments were searched again, about three times as hard and from another seed. In rev-vdW-DF2 that found a state over 0.1 eV lower (3% of a mean formation energy) in 6 of them, by at most 0.8 eV. The larger ones among them had had about 50 to 65 starts on PET-MAD, where later ones have 112."], "first_starts_that_became_something_else_on_PET-MAD": {"2 Br*": 40}, "outcome": "No minimum was found in which it stays whole. In rev-vdW-DF2 the lowest of its starts relaxed to 2 Br*.", "run_times": ["a search for a fragment's poses with the learned potential PET-MAD (66 atoms): 82 s on 16 vCPUs (AMD EPYC).", "relaxations with a learned potential, and not DFT (66 atoms): 3 s on one shared H100.", "rev-vdW-DF2 relaxation of a slab, 3 runs (64 to 66 atoms): 29 to 86 s each on 16 vCPUs (AMD EPYC).", "rev-vdW-DF2 single point on a slab, with a search for lower electronic states, 2 runs (64 atoms): 19 to 242 s each on 16 vCPUs (AMD EPYC).", "r²SCAN+rVV10 single point on a slab, with a search for lower electronic states (64 atoms): 123 s on 16 vCPUs (AMD EPYC).", "optB88-vdW single point on a slab, with a search for lower electronic states (64 atoms): 37 s on 16 vCPUs (AMD EPYC).", "RPBE single point on a slab, with a search for lower electronic states (64 atoms): 32 s on 16 vCPUs (AMD EPYC)."]}